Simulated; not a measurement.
{"formula": "Sc2RuIrGa4", "space_group": "Amm2", "property": "optical response and colour of a metal", "method": {"name": "r²SCAN", "program": "dft", "known_error": "In our tests on 21 metals, its reflectance near 633 nm missed the measured one by 4 percentage points in the median, but by 19 to 28 in copper, TiN and AuAl₂, and in an earlier test by 38 in VN."}, "notes": ["The spectrum is that of independent particles, without local fields or spin–orbit coupling. The free electrons' damping isn't calculated, but taken as 0.1 eV. The transitions between bands are smeared by 0.1 eV, and their lifetimes, which would smooth peaks and dips, are left out.", "A reflectance is a flat surface's at normal incidence, and the colour is that of its mirror reflection in daylight. They and ε are means over polarisations. The film is free-standing and has that mean ε, and the sunlight is AM1.5G. The sphere is far smaller than the wavelength, and a value for a range is a mean over photon energy.", "The lowest plasmon is taken as the first energy at which ε₁ rises through zero with an ε₂ under 2, or under 5 if that zero is sharp. The strongest peak of energy loss can lie far higher. Over 8 eV ε₁ often grazes zero, so the plasmon can be many eV wide, and another zero could have counted. Its energy hasn't been tested against measurement."], "values": {"unscreened_plasma_energy_of_free_electrons_eV": 4.36, "least_unscreened_plasma_energy_over_polarisations_eV": 3.81, "polarisation_of_plasmon_and_onset": "along b", "lowest_plasmon_eV": 16.43, "interband_onset_eV": null, "reflectance_percent": {"450 nm": 47, "550 nm": 51, "633 nm": 55, "650 nm": 56}, "permittivity_at_633_nm": {"ε1": -1.9, "ε2": 14}, "interband_ε2": {"0.5 eV": 69, "0.75 eV": 49, "1 eV": 32, "1.25 eV": 27, "1.5 eV": 19, "2 eV": 13, "3 eV": 12, "5 eV": 8.7}, "plasmonic_quality_−ε1/ε2_at_633_nm": 0.14, "colour_CIELAB": {"L*": 77, "a*": 0, "b*": 4, "C*": 4}, "sunlight_absorbed_by_an_opaque_piece_percent": 40, "daylight_through_a_10_nm_film_percent": 30, "width_of_hyperbolic_range_eV": 0.0, "absorption_of_a_small_sphere_in_water_um2_per_um3": {"400 to 700 nm": 18, "700 to 1350 nm": 5.5}, "mean_interband_ε2_from_800_to_2500_nm": 37}, "structure": {"cell": {"a": 6.543, "b": 4.205, "c": 9.681}, "sites": [["Sc", "2a", 0, 0, 0], ["Sc", "2b", 0.5, 0, 0.1627], ["Ru", "2a", 0, 0, 0.2812], ["Ir", "2b", 0.5, 0, 0.8765], ["Ga", "4c", 0.198, 0, 0.7111], ["Ga", "4c", 0.3005, 0, 0.4459]], "relaxed_in": "r²SCAN", "starting_structure": "a calculated one from the Open Quantum Materials Database"}, "ground_state": {"method": "r²SCAN", "program": "dft", "energy_above_hull_meV_per_atom": 75, "magnetic_order": "none"}, "notes_on_the_results": {"notes": ["The free electrons' plasma energy is 4.36 eV (4.0 along a, 5.2 along b and 3.8 along c). The plasmon is given for light polarised along b, where the crystal conducts best. That polarisation's ε₁ first rises through zero at 2.75 eV, but with an ε₂ of 7.7 that is too damped to count as a plasmon. The lowest zero that is sharp, or has little loss, is the plasmon at 16.43 eV.", "For light polarised along b, the ε₂ of the transitions between bands is already over 1 at 0.3 eV, the lowest energy that is looked at, so no onset is given. A clear window, in which it stays under 1 just above the plasmon, is looked for only where the plasmon lies under 5 eV.", "At 633 nm, by axis, ε is −4.7 + 17i along a, −8.8 + 10i along b and 7.7 + 14i along c. Depending on the polarisation, it reflects 57% along a, 65% along b and 43% along c, a contrast of 22 points.", "The absorption of a small sphere of it in water has no strong, clear peak between 0.5 and 5 eV, but rises to 58 μm² per μm³ by 5 eV. The sphere's plasmon needs ε₁ near −3.5 and a small ε₂.", "From 2.76 eV to 4.78 eV, ε₁ is negative for one polarisation and positive for another, and that is the widest of several such stretches. But to count as hyperbolic it has to be larger in size than ε₂ in both, and no such range is 0.05 eV wide. Within that stretch it comes nearest at 3.12 eV, where ε is −1.6 + 14i along a, 2.3 + 8.5i along b and −2.5 + 13i along c."]}, "run_times": {"this_property": ["r²SCAN single point with independent-particle optics (8 atoms, 480 k-points, 240-point k-mesh for the optics, 116 bands, k·p interpolation between the k-points): 2.1 min on 4 vCPUs (AMD EPYC)."]}}